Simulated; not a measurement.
{"formula": "NiRhP", "space_group": "P4/nmm", "property": "orbital make-up of the electronic states", "method": {"name": "r²SCAN, with Löwdin's projections of the states", "program": "our DFT code", "known_error": "In our tests on 61 crystals, our DFT code and VASP agreed within 0.05 eV on a centre and 1 point on a share nine times in ten, but another choice of orbitals often changes a share by 10 to 60% of itself, and typically moves a centre by 0.1 eV, or by 0.3 for an early metal's d and 0.7 for a metal's p."}, "notes": ["Our DFT code projects the states on free atoms' orbitals, made orthogonal by Löwdin's method, and our own script averages over energy, so counts and shares are approximate.", "A shell's centre is the mean energy of the middle 80% of its filled states, over all its element's atoms, and its marks are the means around their 10% and 90% points. Its count includes its share of the bonds, so a formally empty shell has one too.", "Energies are from the Fermi level, and states are counted down to −12 eV, or −17 for P 3p. A shell may have gaps between its marks, so its centre is a mean and needn't be a level. Weight in a distant band can pull a mark far out, and the centre too.", "Densities of states are of both spins, and are converged to about 5%, except beside narrow peaks and in dips. Those at the Fermi level are averaged over about 0.1 eV, so beside a steep edge they take in its tail.", "The rest of the states lies in shells that aren't named, such as most elements' outer s, or in no orbital, as between the atoms. Most metals' empty p shells aren't projected on, so their neighbours' counts and shares take in part of that weight."], "structure": {"origin_choice": 2, "cell": {"a": 3.491, "c": 5.833}, "sites": [["Ni", "2a", 0.75, 0.25, 0], ["Rh", "2c", 0.25, 0.25, 0.3682], ["P", "2c", 0.25, 0.25, 0.753]], "relaxed_in": "r²SCAN", "starting_structure": "a calculated one from the Materials Project"}, "values": {"filled_shells": {"Ni 3d": {"electrons_per_atom": 8.8, "centre_eV": -2.7, "lower_mark_eV": -5.1, "upper_mark_eV": -1.0}, "Rh 4d": {"electrons_per_atom": 8.3, "centre_eV": -3.04, "lower_mark_eV": -6.1, "upper_mark_eV": -1.0}, "P 3p": {"electrons_per_atom": 3.6, "centre_eV": -6.02, "lower_mark_eV": -7.9, "upper_mark_eV": -2.6}}, "states_at_the_fermi_level_per_eV_per_atom": 0.12, "mean_states_per_eV_per_atom_in_ranges_from_the_fermi_level": {"−1.5 to 0 eV": 0.89, "−0.3 to 0 eV": 0.12, "0 to 0.3 eV": 0.12, "0 to 1.5 eV": 0.38}, "shares_at_the_fermi_level_percent": {"Ni 3d": 34, "Rh 4d": 33, "P 3p": 23, "the rest": 9}, "states_at_the_fermi_level_per_eV_per_atom_of_its_element": {"Ni 3d": 0.12, "Rh 4d": 0.12, "P 3p": 0.082}}, "ground_state": {"method": "r²SCAN", "program": "our DFT code", "energy_above_hull_meV_per_atom": 0, "magnetic_order": "none"}, "notes_on_the_results": {"notes": ["Within 1.5 eV of the Fermi level the density of states, per eV and atom and averaged over about 0.1 eV, is highest (1.86) at −1.15 eV. It stays above half of that from −1.48 to −0.73 eV. Within 1.5 eV of the Fermi level it is lowest (0.11) at −0.05 eV."]}, "run_times": {"this_property": ["Our DFT code, r²SCAN single point with density of states (6 atoms, 600 k-points, 3,971-point k-mesh for the density of states): 17 s on 4 vCPUs (AMD EPYC)."]}}